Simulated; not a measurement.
{"material": "amorphous Hf₀.₇Sr₀.₃O₁.₀₃N₀.₄₄ on GaN", "family": "amorphous insulators on GaN and silicon carbide", "design": {"channel": "GaN", "host": "Hf", "guest": "Sr", "share": 0.3, "nitrogen": 0.3}, "what": "one cell of amorphous Hf₀.₇Sr₀.₃O₁.₀₃N₀.₄₄", "formula": "Hf28Sr12N18O41", "method": "Quenched from the melt with the learned potential PET-MAD, which also gave the vibrations, and relaxed with its cell in r²SCAN (our DFT code). The gap with vibrations is from one snapshot, so its difference from the gap at rest is noisy. A gap is at Γ. It passes over one filled level for every 20 anions, and up to as many empty ones that are spread over fewer than ten atoms. The optical permittivity is from r²SCAN in VASP.", "check_against_measurements": {"summary": "Barriers for holes were compared with 18 photoemission values from three groups, mostly of simple oxides on GaN. A change of insulator within one group's values was 0.63 eV off, against 1.03 eV for predicting no change, but among the metal oxides alone it was hardly better than predicting no change. Barriers for electrons failed the same check (1.6 eV off, no better than no change), and oxynitrides, the interface's own dipole and the other properties are unchecked.", "properties": {"barrier for holes": {"bar": "missed, with an error in a change of 0.63 eV, where 0.5 was allowed and predicting no change gives 1.03", "least_change_taken_as_resolved": "0.65 eV"}}, "failed": {"barrier for electrons": "an error in a change of 1.63 eV, against a bar of 0.50 and 1.60 for predicting no change"}}, "known_limit": "Against 12 measured cases on GaN and SiC, ten of this method's conduction edges were within about 0.8 eV, as often high as low. MgO's was about 3 eV too low, and that of an oxide of Al and Ti 1.5 eV too high. So a change in the barrier for electrons between insulators was no better than predicting none.", "caveats": ["By our own rule, a cell is partly crystallised if its cations' strongest Bragg peak is over half a perfect crystal's. Glassy ones have 0.15 to 0.4 of it, and some lie between.", "The hybrid's gaps of these glasses can miss those of real films by about 2 eV either way. Silica's is 9.9 eV against a measured 8.9 (Afanas'ev and Stesmans, 2000), and MgO's barriers on GaN are 2.3 eV for holes and 0.1 for electrons, against a measured 1.2 and 2.8 (Supardan and colleagues, 2019)."], "quench_ps": 13.8, "partly_crystallised": false, "density_g_cm3": 7.078, "optical_permittivity_zz": 4.079, "gap_ev": {"r2scan": 2.914, "hse06": 3.648, "dielectric_dependent_pbe0": 4.34, "dielectric_dependent_pbe0_with_vibrations": 4.375}, "cations": {"Hf": {"anions_around": 5.714, "median_bond_angstrom": 2.11}, "Sr": {"anions_around": 5.75, "median_bond_angstrom": 2.543}}, "largest_force_left_ev_angstrom": 0.037, "structure_from_learned_potential": {"lattice_angstrom": [[11.765, 0.0, 0.0], [0.0, 11.765, 0.0], [0.0, 0.0, 11.765]], "sites_fractional": [["Sr", 0.4899, 0.8923, 0.6238], ["Sr", 0.3512, 0.2226, 0.6479], ["N", 0.7258, 0.4781, 0.526], ["Hf", 0.0145, 0.2246, 0.6724], ["Hf", 0.7318, 0.3052, 0.5037], ["O", 0.1704, 0.7608, 0.9306], ["Sr", 0.439, 0.0771, 0.2884], ["Hf", 0.1352, 0.3155, 0.9091], ["O", 0.9855, 0.2645, 0.8409], ["O", 0.1974, 0.7155, 0.4589], ["Hf", 0.0671, 0.6908, 0.5806], ["N", 0.4928, 0.5353, 0.394], ["Sr", 0.9415, 0.1057, 0.968], ["Hf", 0.3597, 0.7789, 0.077], ["N", 0.9023, 0.0733, 0.3586], ["O", 0.0225, 0.8063, 0.2412], ["O", 0.0946, 0.5268, 0.6011], ["Sr", 0.9578, 0.4591, 0.4557], ["O", 0.7972, 0.8774, 0.4944], ["N", 0.9723, 0.6736, 0.4391], ["Hf", 0.0342, 0.9685, 0.3162], ["Hf", 0.184, 0.2022, 0.3837], ["Sr", 0.1686, 0.979, 0.6199], ["N", 0.2534, 0.9242, 0.075], ["O", 0.1426, 0.7882, 0.7171], ["N", 0.2405, 0.2529, 0.2117], ["N", 0.3249, 0.6197, 0.6531], ["O", 0.4615, 0.3418, 0.2511], ["Hf", 0.2368, 0.4686, 0.6876], ["O", 0.426, 0.7548, 0.4795], ["Hf", 0.0115, 0.7509, 0.8535], ["N", 0.3742, 0.6554, 0.9547], ["Hf", 0.4391, 0.3589, 0.422], ["O", 0.3828, 0.1233, 0.0881], ["Hf", 0.6252, 0.5215, 0.0132], ["Hf", 0.3343, 0.6034, 0.4736], ["Hf", 0.1168, 0.667, 0.3109], ["Sr", 0.6623, 0.2851, 0.1498], ["O", 0.9397, 0.7037, 0.7054], ["Hf", 0.9037, 0.2339, 0.2875], ["O", 0.1408, 0.1816, 0.5506], ["N", 0.2609, 0.5319, 0.323], ["Sr", 0.7607, 0.694, 0.6172], ["Hf", 0.1674, 0.4156, 0.2212], ["Hf", 0.159, 0.5826, 0.0117], ["Hf", 0.7146, 0.0074, 0.3527], ["O", 0.7846, 0.8795, 0.2538], ["O", 0.6053, 0.5324, 0.1899], ["O", 0.9666, 0.8821, 0.9518], ["O", 0.3535, 0.2082, 0.4298], ["O", 0.1703, 0.3084, 0.7333], ["N", 0.6792, 0.696, 0.4149], ["N", 0.991, 0.6465, 0.9896], ["N", 0.971, 0.0618, 0.6805], ["O", 0.745, 0.4174, 0.0037], ["O", 0.8918, 0.2874, 0.5726], ["Hf", 0.0976, 0.8454, 0.0771], ["Hf", 0.8353, 0.7499, 0.3583], ["O", 0.5579, 0.9246, 0.3755], ["O", 0.4894, 0.8571, 0.0012], ["Hf", 0.2806, 0.7078, 0.795], ["O", 0.612, 0.7625, 0.7322], ["N", 0.2917, 0.475, 0.1006], ["N", 0.2066, 0.5241, 0.853], ["O", 0.3586, 0.0354, 0.6967], ["Sr", 0.9028, 0.4716, 0.1062], ["Sr", 0.8193, 0.767, 0.0805], ["O", 0.8747, 0.2309, 0.1263], ["O", 0.665, 0.6908, 0.9859], ["O", 0.554, 0.3058, 0.5315], ["O", 0.812, 0.6162, 0.2527], ["O", 0.0423, 0.0042, 0.1362], ["O", 0.4394, 0.7084, 0.2143], ["O", 0.1387, 0.1626, 0.9888], ["N", 0.4956, 0.406, 0.0353], ["O", 0.1952, 0.7061, 0.1464], ["O", 0.3244, 0.4247, 0.5312], ["Hf", 0.5359, 0.7345, 0.8794], ["Hf", 0.3678, 0.2958, 0.0943], ["O", 0.0414, 0.5352, 0.2441], ["N", 0.1873, 0.0449, 0.314], ["O", 0.3931, 0.4053, 0.752], ["N", 0.7715, 0.3428, 0.3386], ["Hf", 0.5328, 0.7575, 0.3566], ["O", 0.5448, 0.5526, 0.8546], ["Hf", 0.2033, 0.0888, 0.1322], ["Hf", 0.8881, 0.0167, 0.5356], ["Sr", 0.5383, 0.5057, 0.6522], ["Hf", 0.6815, 0.5289, 0.3599], ["N", 0.052, 0.3106, 0.3305], ["O", 0.0281, 0.9187, 0.4808], ["O", 0.6377, 0.1126, 0.2551], ["O", 0.7312, 0.105, 0.5026], ["Hf", 0.4272, 0.5227, 0.2129], ["O", 0.0876, 0.4169, 0.0427], ["O", 0.3988, 0.8245, 0.7942], ["Sr", 0.3754, 0.0107, 0.9049], ["Hf", 0.3867, 0.474, 0.9118], ["O", 0.3084, 0.3046, 0.9329]]}, "structure_after_r2scan": {"lattice_angstrom": [[11.969, 0.282, 0.104], [0.282, 11.781, -0.066], [0.104, -0.066, 11.583]], "sites_fractional": [["Sr", 0.4875, 0.8907, 0.6228], ["Sr", 0.3512, 0.2252, 0.6522], ["N", 0.7244, 0.4792, 0.532], ["Hf", 0.0144, 0.2236, 0.6739], ["Hf", 0.7325, 0.3081, 0.5107], ["O", 0.1599, 0.7582, 0.9307], ["Sr", 0.4444, 0.0774, 0.2879], ["Hf", 0.1432, 0.3099, 0.9057], ["O", 0.9926, 0.2645, 0.8441], ["O", 0.1947, 0.7268, 0.4534], ["Hf", 0.0588, 0.7148, 0.5704], ["N", 0.4905, 0.5312, 0.3935], ["Sr", 0.9496, 0.1087, 0.9679], ["Hf", 0.3579, 0.7758, 0.0803], ["N", 0.9051, 0.0716, 0.3675], ["O", 0.0276, 0.8146, 0.2395], ["O", 0.096, 0.5502, 0.6049], ["Sr", 0.9603, 0.4614, 0.4743], ["O", 0.8, 0.8726, 0.4934], ["N", 0.9746, 0.6693, 0.4265], ["Hf", 0.0407, 0.9691, 0.3235], ["Hf", 0.1883, 0.2081, 0.3867], ["Sr", 0.1747, 0.9792, 0.6169], ["N", 0.2524, 0.9242, 0.0734], ["O", 0.1407, 0.7922, 0.7155], ["N", 0.2454, 0.253, 0.212], ["N", 0.3257, 0.6206, 0.6522], ["O", 0.4621, 0.3354, 0.2513], ["Hf", 0.2327, 0.4756, 0.6879], ["O", 0.4213, 0.7574, 0.4769], ["Hf", 0.0081, 0.7587, 0.8486], ["N", 0.378, 0.6582, 0.9523], ["Hf", 0.4408, 0.3568, 0.4248], ["O", 0.3845, 0.1174, 0.0887], ["Hf", 0.6258, 0.5115, 0.0076], ["Hf", 0.3295, 0.6091, 0.4727], ["Hf", 0.1184, 0.6678, 0.3049], ["Sr", 0.6666, 0.282, 0.1556], ["O", 0.9326, 0.7319, 0.6964], ["Hf", 0.9085, 0.2337, 0.2951], ["O", 0.1425, 0.1814, 0.5536], ["N", 0.2521, 0.5343, 0.3239], ["Sr", 0.7566, 0.6876, 0.6227], ["Hf", 0.1707, 0.4177, 0.2184], ["Hf", 0.1399, 0.5841, 0.0156], ["Hf", 0.7148, 0.0026, 0.3596], ["O", 0.7829, 0.8733, 0.2527], ["O", 0.6086, 0.5198, 0.1894], ["O", 0.9641, 0.8873, 0.9572], ["O", 0.3562, 0.2095, 0.433], ["O", 0.1683, 0.317, 0.7278], ["N", 0.6754, 0.6935, 0.4171], ["N", 0.9792, 0.6429, 0.9729], ["N", 0.9727, 0.0631, 0.6834], ["O", 0.7465, 0.4053, 0.9969], ["O", 0.8908, 0.2878, 0.5771], ["Hf", 0.0991, 0.8543, 0.0771], ["Hf", 0.8297, 0.7442, 0.3577], ["O", 0.5608, 0.9224, 0.3799], ["O", 0.4857, 0.8536, 0.0052], ["Hf", 0.2784, 0.7112, 0.7963], ["O", 0.6087, 0.7644, 0.7345], ["N", 0.2938, 0.4703, 0.0995], ["N", 0.2091, 0.5296, 0.8569], ["O", 0.3556, 0.036, 0.695], ["Sr", 0.9022, 0.4596, 0.1009], ["Sr", 0.8152, 0.7625, 0.0724], ["O", 0.8793, 0.2328, 0.1323], ["O", 0.662, 0.6805, 0.9875], ["O", 0.5572, 0.3075, 0.5337], ["O", 0.8105, 0.6045, 0.2548], ["O", 0.048, 0.015, 0.1419], ["O", 0.439, 0.7023, 0.2158], ["O", 0.1488, 0.1552, 0.9821], ["N", 0.496, 0.4043, 0.0361], ["O", 0.1962, 0.7109, 0.1406], ["O", 0.3206, 0.4272, 0.5279], ["Hf", 0.5329, 0.7301, 0.8826], ["Hf", 0.3723, 0.2917, 0.0918], ["O", 0.0543, 0.5514, 0.2021], ["N", 0.1865, 0.0499, 0.3213], ["O", 0.3899, 0.4077, 0.7502], ["N", 0.7698, 0.3395, 0.3424], ["Hf", 0.5311, 0.7571, 0.3559], ["O", 0.5446, 0.5473, 0.8522], ["Hf", 0.2066, 0.0902, 0.1345], ["Hf", 0.8861, 0.0119, 0.5435], ["Sr", 0.5319, 0.5058, 0.6492], ["Hf", 0.6825, 0.525, 0.3594], ["N", 0.0503, 0.3169, 0.3319], ["O", 0.0296, 0.9081, 0.4887], ["O", 0.6399, 0.1086, 0.2595], ["O", 0.7316, 0.0997, 0.5117], ["Hf", 0.4321, 0.5159, 0.2098], ["O", 0.0906, 0.4108, 0.0371], ["O", 0.3937, 0.8233, 0.7935], ["Sr", 0.3707, 0.0083, 0.905], ["Hf", 0.3841, 0.4753, 0.9132], ["O", 0.3141, 0.2987, 0.9292]]}, "run_times": ["r²SCAN and HSE06 on the channel's crystal in our DFT code (4 atoms): 11 s on 16 vCPUs (Intel Xeon).", "melt, quench and vibrations of the glass with PET-MAD, 6 runs (99 atoms): 633 to 1,628 s each on 4 vCPUs (AMD EPYC, Intel Xeon).", "r²SCAN relaxation of the glass in our DFT code, 6 runs (99 atoms): 252 to 571 s each on 16 vCPUs (Intel Xeon).", "levels of the glass in our DFT code, once with HSE06 and twice with dielectric-dependent PBE0, 6 runs (99 atoms): 800 to 1,305 s each on 16 vCPUs (Intel Xeon).", "melt and quench of the insulator on the channel with PET-MAD, 10 runs (285 atoms): 949 to 1,520 s each on 16 vCPUs (AMD EPYC).", "r²SCAN relaxation of the stack in our DFT code, 10 runs (375 atoms): 633 to 1,257 s each on 16 vCPUs (Intel Xeon)."]}